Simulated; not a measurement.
{"formula": "RbFe3(SeO4)2(OH)6", "space_group": "R-3m", "property": "relaxed structure and formation energy", "method": {"name": "r²SCAN+U (U = 2.5 eV on Fe)", "program": "dft", "known_error": "On oxides and halides with a U in our tests, it missed measured formation enthalpies by 0.03 eV per atom and volumes by 1% on average. Its competing phases and elements may have used one too. Put on one zero, their energies agreed within 0.13 meV per atom in nine of ten, but about one magnetic run in fifty ended in another state."}, "notes": ["A learned potential took the relaxation's first steps, and DFT finished it. No distortion of lower symmetry was looked for, except any that an order of spins or orbitals brings, so the crystal may be unstable against one.", "The hull is built from a list of measured and predicted phases of these elements, in the same method. Most of those were relaxed by a learned potential and then loosely by DFT, which in a few left the potential's cell as it was.", "The energies of the metals with a U, and of O₂, F₂ and Cl₂, each have a shift that is fitted to measured formation enthalpies.", "The formation energy leaves out zero-point energy, which matters with so much hydrogen.", "A label such as O1 counts that element's sites, in the structure's order.", "The formation energy is relative to bcc Rb, Fe's fitted energy, H₂ molecules, trigonal Se and O₂'s fitted energy.", "Our list of phases has no other structure of this formula, so none was compared.", "In our tests on oxides, the gap in r²SCAN with a U missed measured ones by 0.5 eV on average, and was about as often too wide as too narrow.", "r²SCAN+U can choose the wrong magnetic order, or give one to a crystal that really has none."], "caution": "Some of these results are doubtful; see the notes after them.", "structure": {"cell": {"a": 7.447, "c": 17.937}, "sites": [["Rb", "3a", 0, 0, 0], ["Fe", "9d", 0.5, 0, 0.5], ["H", "18h", 0.1392, 0.8608, 0.55], ["Se", "6c", 0, 0, 0.3089], ["O", "6c", 0, 0, 0.3998], ["O", "18h", 0.1204, 0.8796, 0.7227], ["O", "18h", 0.1265, 0.8735, 0.1408]], "relaxed_in": "r²SCAN+U (U = 2.5 eV on Fe)", "before_relaxation": {"source": "a measured one from the Crystallography Open Database", "space_group": "R-3m", "cell": {"a": 7.402, "c": 17.816}, "sites": [["Rb", "3a", 0, 0, 0], ["Fe", "9d", 0.5, 0, 0.5], ["H", "18h", 0.1373, 0.8627, 0.5457], ["Se", "6c", 0, 0, 0.3093], ["O", "6c", 0, 0, 0.4002], ["O", "18h", 0.1204, 0.8796, 0.7226], ["O", "18h", 0.1264, 0.8736, 0.1407]]}}, "values": {"formation_energy_eV_per_atom": -1.3, "energy_above_hull_meV_per_atom": 0, "band_gap_eV": 2.24, "gap_is_direct": false, "least_direct_gap_eV": 2.39, "density_g_per_cm3": 3.71, "volume_Å3_per_atom": 11.04, "magnetic_order": "ferrimagnetic", "kind_of_order_is_decided_in_this_method": false, "net_moment_μB_per_formula_unit": 5.0, "dimensions_of_bonding": 3, "is_polar": false, "nearest_neighbours_Å": {"H–O": 0.97, "Se–O": 1.63, "Fe–O": 2.0, "Rb–O": 2.92}, "neighbours": {"Rb": "12 O (6 at 2.92 and 6 at 3.01 Å) [distorted RbO₁₂ icosahedron]", "Fe": "6 O (4 at 2.00 and 2 at 2.07 Å) [FeO₆ octahedron]", "H": "1 O at 0.97 Å, facing 1 O at 2.01 Å (O–H···O 180°)", "Se": "4 O (1 at 1.63 and 3 at 1.65 Å) [SeO₄ tetrahedron]", "O1": "1 Se at 1.63 Å", "O2": "1 Se at 1.65 Å, 1 Fe at 2.07 Å (Se–O–Fe 127°) and 1 Rb at 2.92 Å", "O3": "1 H at 0.97 Å, 2 Fe at 2.00 Å (Fe–O–Fe 137°) and 1 Rb at 3.01 Å"}, "shortest_distances_of_other_pairs_Å": {"Rb–Fe": 3.68, "Fe–Fe": 3.72}, "lowest_mixture_of_other_formulas": [{"formula": "RbFe(SeO4)2", "space_group": "R-3", "share_of_atoms": 0.462, "formation_energy_eV_per_atom": -1.241, "structure_is_from": "Alexandria"}, {"formula": "FeO(OH)", "space_group": "Pnma", "share_of_atoms": 0.308, "formation_energy_eV_per_atom": -1.488, "structure_is_from": "the Materials Project"}, {"formula": "H2O", "space_group": "Cmc2_1", "share_of_atoms": 0.231, "formation_energy_eV_per_atom": -1.094, "structure_is_from": "the Materials Project"}], "energy_above_that_mixture_meV_per_atom": -17}, "measured": ["Measured at 100 K: a = 7.402 Å and c = 17.816 Å (Bartlett and Nocera, Journal of the American Chemical Society, 2005; COD 4111760). The relaxed volume is 1.9% larger. In the measured cell, the relaxed fractional coordinates put every atom within 0.08 Å of its measured place.", "Measured: volume 10.84 Å³/atom (100 K, diffraction)."], "notes_on_the_results": {"notes": ["Through its 6 O, Fe shares corners with 4 Fe (Fe–O–Fe 137°) and 2 Se. Through its 4 O, Se shares corners with 3 Fe. That count leaves out Rb.", "The relaxed crystal is itself among the listed phases, and the Materials Project or the COD lists a sample in its space group.", "The magnetic order is undecided, since the lowest states are too close to rank with confidence.", "The gap depends on the order: in r²SCAN+U and on the same k-points, another state, with opposed spins and no net moment, has a gap that is 0.34 eV wider.", "A non-collinear magnetic order, of which none was calculated, is likely to be lower.", "In its magnetic order, a distortion shifts atoms by up to 0.01 Å, which is averaged out in the structure that is given.", "Occupations of the d shells' natural orbitals, out of 1 for each spin, with U = 2.5 eV on Fe: Fe, majority 1.00 × 3, 0.99 × 2 and minority 0.27, 0.22, 0.10, 0.08, 0.04.", "The band gap runs from the top of the valence bands at the zone-boundary point k = (0, 0.5, 1) in the majority spin to the bottom of the conduction bands at the zone-boundary point k = (0.5, 0, 0.5) in the other. The least direct gap within one spin lies at the zone-boundary point k = (0, 0.5, 1). Here k is in the reciprocal axes of the conventional cell."]}, "run_times": {"relaxation_and_ground_state": ["r²SCAN+U single point, 7 runs (26 atoms): from 8 s (3×3×3 k-mesh, light settings) to 24 s (50 k-points, spin-polarised) on 4 vCPUs (AMD EPYC), summing to 1.8 min.", "r²SCAN+U single point, 8 runs (spin-polarised): from 9 s (52 atoms, 25 k-points, light settings) to 2.2 min (52 atoms, 108 k-points) on 16 vCPUs (AMD EPYC), summing to 4.6 min.", "r²SCAN+U relaxation, 4 runs (spin-polarised): from 10 s (26 atoms, 3×3×3 k-mesh, 7 steps) to 71 s (52 atoms, 18 k-points, 6 steps) on 16 vCPUs (AMD EPYC), summing to 2.0 min.", "r²SCAN+U search for the lowest filling of the orbitals (26 atoms, 2×2×2 k-mesh, spin-polarised, light settings): 32 s on 4 vCPUs (AMD EPYC).", "r²SCAN+U single point with band energies, 2 runs (26 atoms, 6×6×6 k-mesh, spin-polarised): 35 s (bands at 77 k-points) and 35 s (bands at 36 k-points) on 16 vCPUs (AMD EPYC).", "Together these used 2.2 vCPU-hours."]}}